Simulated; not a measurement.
{"formula": "CaTeO4", "space_group": "P2_1/c", "property": "Bader charges", "method": {"name": "r²SCAN, with Bader's analysis of the density", "program": "our DFT code", "known_error": "In our tests on over 100 crystals, our DFT code's and VASP's mean charges of an element differed by 0.01 e in the median, and by about 0.3 e at most, in perchlorates, where our DFT code's match a calculation with all the electrons."}, "notes": ["A Bader charge is not an oxidation state: in a salt it's usually smaller, and in an alloy it also counts how the atoms share the space.", "Our own script averages the atoms' charges, and gives any maximum of the density on a bond between two like atoms of a non-metal or metalloid to those atoms.", "The values leave out spin–orbit coupling.", "The remaining notes are on the crystal's structure and ground state.", "The gap in r²SCAN is typically 20 to 30% too narrow, by our tests."], "structure": {"cell": {"a": 5.828, "b": 4.957, "c": 5.563, "beta": 106.06}, "sites": [["Ca", "2a", 0, 0, 0], ["Te", "2d", 0.5, 0, 0.5], ["O", "4e", 0.1986, 0.1478, 0.3987], ["O", "4e", 0.3727, 0.7478, 0.7113]], "relaxed_in": "r²SCAN", "starting_structure": "a calculated one from the Alexandria database"}, "values": {"mean_charges_e": {"Ca": 1.64, "Te": 3.43, "O": -1.27}, "mean_basin_volumes_Å3": {"Ca": 12.0, "Te": 8.7, "O": 14.1}}, "ground_state": {"method": "r²SCAN", "program": "our DFT code", "energy_above_hull_meV_per_atom": 30, "magnetic_order": "none"}, "notes_on_the_results": {"notes": ["The remaining notes are on the crystal's structure and ground state.", "The crystal lies 30 meV per atom above another structure of this formula, one from the Materials Project in space group Pbcn."]}, "run_times": {"this_property": ["Our DFT code, r²SCAN single point with Bader charges (12 atoms, 252 k-points): 20 s on 4 vCPUs (AMD EPYC)."]}}